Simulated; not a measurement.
{"formula": "Zr2RuGa8", "space_group": "P4/mmm", "property": "Bader charges", "method": {"name": "r²SCAN, with Bader's analysis of the density", "program": "our DFT code", "known_error": "In our tests on over 100 crystals, our DFT code's and VASP's mean charges of an element differed by 0.01 e in the median, and by about 0.3 e at most, in perchlorates, where our DFT code's match a calculation with all the electrons."}, "notes": ["Sites are numbered by element in the order of the structure's list, and are given only where an element's atoms differ by 0.05 e or more.", "A Bader charge is not an oxidation state: in a salt it's usually smaller, and in an alloy it also counts how the atoms share the space.", "Our own script averages the atoms' charges, and gives any maximum of the density on a bond between two like atoms of a non-metal or metalloid to those atoms.", "Electrons between the atoms, as in an electride, count as an atom's unless the density has a maximum there."], "structure": {"cell": {"a": 4.149, "c": 10.822}, "sites": [["Zr", "2g", 0, 0, 0.3132], ["Ru", "1a", 0, 0, 0], ["Ga", "2e", 0, 0.5, 0.5], ["Ga", "2h", 0.5, 0.5, 0.3119], ["Ga", "4i", 0, 0.5, 0.1263]], "relaxed_in": "r²SCAN", "starting_structure": "a calculated one, made by putting other elements into a structure from the Materials Project or the Crystallography Open Database and relaxing it with the learned potential PET-OMat"}, "values": {"mean_charges_e": {"Zr": 1.33, "Ru": -0.97, "Ga": -0.21}, "charges_of_unlike_sites_e": {"Ga1": -0.46, "Ga2": -0.47, "Ga3": 0.04}, "mean_basin_volumes_Å3": {"Zr": 14.9, "Ru": 18.8, "Ga": 17.2}}, "ground_state": {"method": "r²SCAN", "program": "our DFT code", "energy_above_hull_meV_per_atom": 31, "magnetic_order": "none"}, "run_times": {"this_property": ["Our DFT code, r²SCAN single point with Bader charges (11 atoms, 486 k-points): 45 s on 4 vCPUs (AMD EPYC)."]}}